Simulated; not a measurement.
{"formula": "ZnNi3O7", "space_group": "R-3", "property": "band gap under pressure", "method": {"name": "r²SCAN+U (U = 2.4 eV on Ni), from cells of slightly less and more volume with the shape and atoms relaxed, at 0 K", "program": "dft", "known_error": "In our tests of r²SCAN on nine mostly stiff crystals without moments, the gap's dE/d ln V was on average 1.0 eV from the measured one and its dE/dP 7 meV per GPa, though a soft crystal's error per GPa can be many times that."}, "notes": ["The remaining notes are on the crystal's structure and ground state.", "In a compound of low-spin Fe, Co or Ni without moments, the gap in r²SCAN+U can be too wide as well as too narrow."], "caution": "Some of these results are doubtful; see the notes after them.", "structure": {"cell": {"a": 7.372, "c": 14.058}, "sites": [["Zn", "6c", 0, 0, 0.1249], ["Ni", "18f", 0.0474, 0.2403, 0.6663], ["O", "6c", 0, 0, 0.2645], ["O", "18f", 0.0453, 0.2378, 0.4007], ["O", "18f", 0.0533, 0.2643, 0.927]], "relaxed_in": "r²SCAN+U (U = 2.4 eV on Ni)", "starting_structure": "a guess, made by putting other elements into another crystal's structure, and relaxing or resizing it with learned potentials"}, "values": {"gap_slope_with_pressure_meV_per_GPa": 8.1, "gap_slope_with_log_volume_eV": -0.85, "least_direct_gap_slope_with_log_volume_eV": -1.26, "hydrostatic_bulk_modulus_GPa": 105}, "ground_state": {"method": "r²SCAN+U", "program": "dft", "energy_above_hull_meV_per_atom": 118, "band_gap_eV": 1.45, "magnetic_order": "none"}, "notes_on_the_results": {"notes": ["With 2% less and more volume (steps of 0.02 in ln V), and the shape and atoms relaxed, the pressure changes by +2.18 and −2.01 GPa, which is a bulk modulus of 105 GPa. Each 1% of volume changes a by 0.13% and c by 0.74%.", "The r²SCAN+U gap changes by +16 meV when squeezed and by −18 meV when stretched, so dE/d ln V is −0.85 eV and dE/dP is 8.1 meV per GPa.", "The least direct gap changes by +24 meV when squeezed and by −26 meV when stretched, so its dE/d ln V is −1.26 eV and its dE/dP is 12.1 meV per GPa.", "A slope of under 1 eV in the volume is within the method's error, so even its sign is unsure."]}, "run_times": {"this_property": ["r²SCAN+U relaxation in a fixed cell, 5 runs (22 atoms, 175 k-points): from 9 s (2 steps) to 19 s (4 steps) on 16 vCPUs (AMD EPYC), summing to 79 s.", "r²SCAN+U single point with band energies, 3 runs (22 atoms, 175 k-points, bands at 32 k-points): 7 to 10 s each on 16 vCPUs (AMD EPYC), summing to 25 s.", "Together these used 28 vCPU-minutes."]}}